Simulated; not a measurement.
{"material": "amorphous SiO₂/largely crystalline HfO₂ with an oxide layer of 75% Zr and 25% Al", "family": "dipole layers between amorphous silica and largely crystalline hafnia", "design": {"dopant": "Zr", "codopant": "Al", "share": 25}, "added_cations_1e14_per_cm2": {"Al": 1.81, "Zr": 5.44}, "method": "Learned potentials made this structure. NEP89 quenched the two films, and PET-MAD relaxed them, and then, with every mass set to 25 u, melted the middle of the stack at 5000 K, held it at 3200 K for 4.5 ps, cooled it to 1400 K in 9 ps and then to 100 K, and relaxed it. r²SCAN at 500 eV (PAW, Γ point, dipole correction) then relaxed it for up to 12 steps, towards 0.12 eV/Å. Atoms tagged 0 stayed where the potentials put them, and those tagged 2 moved as one body. The undoped stacks' and crystalline oxides' values were calculated beforehand in the DFT code, with the same PAW files. A threshold shift is the vacuum step of a blank, which is the same stack with a layer of HfO₂, less this stack's.", "check_against_measurements": "This method missed its check: for six elements, differences between mean shifts were 0.32 V off, where 0.25 was allowed and predicting no change gives 0.44. That supports a large change's direction, and not its size. The other quantities are unchecked. Measured with Al alone, in other stacks: +40 mV for each 10¹⁴/cm² (Suarez-Segovia et al., IEEE Electron Device Letters), and +0.12 V for 0.56 nm of its oxide (Zheng et al., IEEE Transactions on Electron Devices, 2022). No measured shift was compared for Zr.", "limits": "There is no silicon channel, gate metal or fixed charge, and the layer was put at the interface by hand. The potentials have no explicit long-range electrostatics. PET-MAD's energies favour large dipoles more than r²SCAN's do, so it probably exaggerates differences between layers. The slab's free faces can set its gap. The melt's height is fixed by an assumed volume for each oxide, which the added thickness mostly repeats.", "note": "This is one small glass. Its step scatters from glass to glass by 0.6 to 1.2 V, depending on the layer, so only the mean of many is a prediction. A state's shares are as the DFT code divides it among the atoms, and another division would give other shares.", "zero_of_the_shifts": "The blank only adds HfO₂ to HfO₂, which should shift nothing, yet its vacuum step lies 0.26 ± 0.05 V from that of the stack with no layer, for an unknown cause. So the zero of these shifts is unsure by about that much, and those from the blank were mostly more negative than the measured ones. This layer's mean shift is negative from the blank and positive from the stack with no layer, so the calculation doesn't show which way it moves a threshold.", "threshold_shift_of_all_cells_V": {"mean": -0.049, "standard_error": 0.066, "cells": 128, "mean_from_the_stack_with_no_layer": 0.216}, "r2SCAN": {"vacuum_step_hafnia_less_silica_eV": -1.019, "slab_gap_eV": 3.976, "highest_filled_state_shares": {"O": 0.96, "Si": 0.0, "Hf": 0.04, "Zr": 0.0, "Al": 0.0}, "lowest_empty_state_shares": {"O": 0.38, "Si": 0.0, "Hf": 0.42, "Zr": 0.2, "Al": 0.0}, "threshold_shift_V": -0.501, "largest_force_left_eV_per_angstrom": 0.108, "dopants": {"Al": {"effective_coordination_number": 3.9, "oxygen_bond_angstrom": 1.762, "share_of_its_oxygens_on_Si": 0.43, "share_of_its_oxygens_on_Hf": 0.71}, "Zr": {"effective_coordination_number": 5.09, "oxygen_bond_angstrom": 2.066, "share_of_its_oxygens_on_Si": 0.2, "share_of_its_oxygens_on_Hf": 0.76}}, "Si_O_Si_bridges": 43, "oxygens_on_one_Si": 10, "O_O_bonds": 0}, "structure_from_the_learned_potentials": {"cell_angstrom": [10.5, 10.5, 29.0], "elements": "O Si O Si O O O Si O O Si Si O O Si Si O Si O Si O O O O O O Si O O Si Si O Si O O O O O O O O O Si O Si Si Si Si O O O O O O O O Si Si O O O O Si Si O O Si O O O O Si O O Hf O Hf O O O O O O O Hf Hf O Hf O O O O O O O O O O O Hf O Hf O O O Hf Hf O Hf O Hf O O O O Hf O O O O O Hf Hf Hf O Hf O Hf O O O O O Hf Hf O Hf Hf Hf O Hf O Hf O O O Zr O O Zr O O O O O Al O O Zr Zr O O Zr Zr O O Al", "tags": "10011010111001110001011000111001110010000001100101111000100010110011111012112111111111122212211122222221211122212221212122211111222121122221112211111111111111111111111", "positions_angstrom": [[4.729, 0.177, 11.625], [8.084, 5.656, 6.625], [2.458, 1.23, 7.822], [1.389, 10.149, 12.402], [4.162, 6.234, 9.969], [4.621, 7.228, 5.531], [2.373, 2.812, 9.914], [8.967, 0.831, 7.21], [3.919, 6.654, 12.526], [6.182, 8.14, 10.673], [2.058, 3.341, 11.408], [7.81, 8.662, 6.827], [7.625, 8.585, 8.46], [8.362, 6.862, 10.553], [3.104, 6.298, 11.2], [6.674, 9.277, 9.608], [8.011, 5.58, 8.254], [2.859, 3.557, 5.793], [8.404, 7.239, 6.299], [7.264, 7.357, 11.611], [5.014, 1.647, 7.268], [6.946, 6.322, 12.767], [0.483, 3.238, 11.776], [6.356, 9.006, 6.195], [0.539, 3.223, 7.99], [4.599, 8.04, 7.994], [5.965, 1.034, 11.113], [9.31, 4.505, 10.3], [9.694, 5.411, 12.853], [5.016, 5.669, 5.945], [3.93, 6.607, 8.42], [7.167, 10.484, 10.676], [1.243, 7.394, 9.247], [1.4, 6.981, 20.103], [9.648, 1.973, 6.261], [4.716, 5.544, 7.522], [1.079, 0.281, 10.889], [10.43, 6.488, 8.978], [6.643, 5.344, 5.861], [5.637, 10.237, 8.784], [2.336, 6.854, 8.178], [2.965, 3.714, 7.404], [6.07, 1.26, 8.415], [1.587, 1.581, 16.312], [3.892, 6.837, 14.124], [10.417, 3.417, 6.471], [4.815, 8.59, 6.465], [9.143, 9.58, 12.144], [9.85, 0.458, 8.504], [9.365, 9.557, 10.559], [8.848, 0.594, 12.934], [2.859, 2.626, 12.582], [1.893, 7.29, 10.743], [3.967, 4.629, 5.198], [7.546, 1.38, 7.768], [0.984, 8.976, 9.07], [7.825, 1.98, 13.138], [3.644, 0.997, 6.68], [3.87, 9.921, 6.25], [9.304, 4.615, 6.241], [2.392, 4.902, 11.416], [1.226, 3.705, 5.489], [9.022, 5.862, 9.49], [9.665, 4.17, 11.844], [8.76, 9.914, 6.422], [3.258, 1.998, 5.433], [0.108, 10.155, 9.7], [1.764, 9.522, 16.327], [5.86, 2.05, 9.836], [8.497, 3.166, 12.355], [8.05, 8.491, 12.592], [2.073, 2.758, 8.356], [10.269, 9.04, 18.364], [3.119, 8.969, 21.981], [8.515, 6.454, 14.144], [8.609, 8.045, 20.124], [1.367, 7.855, 22.266], [0.555, 6.588, 17.405], [1.34, 9.837, 20.526], [6.363, 10.379, 14.559], [1.085, 0.779, 13.549], [4.81, 7.906, 20.173], [4.9, 2.56, 20.137], [3.674, 1.108, 14.732], [3.251, 9.853, 19.95], [9.863, 3.235, 19.159], [7.085, 9.198, 17.391], [10.118, 10.442, 23.369], [8.366, 4.04, 23.795], [4.865, 4.039, 23.802], [4.002, 2.59, 17.378], [8.369, 1.234, 23.744], [1.369, 9.294, 23.793], [9.141, 5.252, 18.852], [3.248, 4.745, 18.639], [6.747, 1.526, 17.546], [10.117, 8.97, 21.98], [8.366, 9.292, 23.795], [4.867, 6.482, 23.745], [3.119, 5.189, 23.371], [10.114, 1.192, 21.784], [3.119, 10.439, 23.372], [1.364, 6.483, 23.738], [10.255, 1.163, 18.898], [1.363, 1.235, 23.741], [10.207, 6.999, 19.152], [6.578, 1.463, 19.52], [7.887, 10.422, 19.766], [6.617, 10.44, 23.371], [3.12, 3.72, 21.98], [8.366, 2.604, 22.269], [7.999, 2.163, 14.749], [6.613, 3.72, 21.982], [3.119, 1.193, 21.789], [4.868, 9.29, 23.798], [9.912, 10.082, 20.102], [6.612, 6.443, 21.789], [5.303, 10.337, 19.551], [6.615, 8.971, 21.979], [6.168, 4.399, 17.121], [10.117, 6.442, 21.785], [8.366, 7.855, 22.269], [6.616, 5.188, 23.373], [7.328, 0.256, 16.202], [2.849, 8.535, 18.625], [2.14, 2.523, 14.465], [8.68, 4.946, 15.491], [4.219, 4.672, 16.713], [1.37, 4.041, 23.795], [3.118, 6.443, 21.787], [4.871, 1.233, 23.747], [9.422, 3.054, 17.263], [8.368, 6.481, 23.739], [7.673, 5.552, 17.29], [3.155, 2.822, 19.227], [10.118, 3.718, 21.98], [4.867, 7.852, 22.27], [1.369, 2.604, 22.267], [10.118, 5.189, 23.368], [9.442, 0.234, 15.776], [6.718, 8.714, 19.385], [4.166, 6.682, 17.399], [4.866, 2.602, 22.272], [6.616, 1.194, 21.787], [6.386, 1.786, 12.503], [8.236, 2.654, 20.108], [3.479, 0.663, 16.752], [0.088, 9.187, 12.735], [7.274, 6.951, 15.767], [3.298, 6.747, 19.335], [1.266, 3.065, 20.001], [0.008, 2.739, 14.586], [2.758, 9.478, 12.799], [9.877, 7.673, 14.874], [2.896, 4.043, 15.357], [10.048, 1.039, 14.3], [2.377, 6.866, 14.67], [4.656, 8.274, 14.415], [4.543, 10.191, 13.568], [1.052, 7.679, 15.852], [4.732, 9.692, 16.663], [6.675, 6.953, 18.311], [5.535, 7.821, 16.397], [0.404, 0.237, 17.225], [2.67, 0.84, 18.688], [4.813, 5.92, 15.096], [9.202, 3.316, 15.58]]}, "structure_after_r2SCAN": {"cell_angstrom": [10.5, 10.5, 29.0], "elements": "O Si O Si O O O Si O O Si Si O O Si Si O Si O Si O O O O O O Si O O Si Si O Si O O O O O O O O O Si O Si Si Si Si O O O O O O O O Si Si O O O O Si Si O O Si O O O O Si O O Hf O Hf O O O O O O O Hf Hf O Hf O O O O O O O O O O O Hf O Hf O O O Hf Hf O Hf O Hf O O O O Hf O O O O O Hf Hf Hf O Hf O Hf O O O O O Hf Hf O Hf Hf Hf O Hf O Hf O O O Zr O O Zr O O O O O Al O O Zr Zr O O Zr Zr O O Al", "tags": "10011010111001110001011000111001110010000001100101111000100010110011111012112111111111122212211122222221211122212221212122211111222121122221112211111111111111111111111", "positions_angstrom": [[4.666, 0.15, 11.665], [8.084, 5.656, 6.625], [2.458, 1.23, 7.822], [1.313, 10.097, 12.416], [4.146, 6.193, 9.952], [4.621, 7.228, 5.531], [2.341, 2.743, 9.918], [8.967, 0.831, 7.21], [3.879, 6.493, 12.472], [6.165, 8.099, 10.642], [1.986, 3.335, 11.379], [7.81, 8.662, 6.827], [7.625, 8.585, 8.46], [8.364, 6.861, 10.558], [3.046, 6.253, 11.143], [6.658, 9.262, 9.609], [8.011, 5.58, 8.254], [2.859, 3.557, 5.793], [8.404, 7.239, 6.299], [7.237, 7.324, 11.604], [5.014, 1.647, 7.268], [6.925, 6.28, 12.75], [0.424, 3.179, 11.785], [6.356, 9.006, 6.195], [0.539, 3.223, 7.99], [4.599, 8.04, 7.994], [5.894, 1.005, 11.126], [9.307, 4.502, 10.304], [9.655, 5.366, 12.879], [5.016, 5.669, 5.945], [3.93, 6.607, 8.42], [7.113, 10.451, 10.714], [1.24, 7.399, 9.24], [1.125, 7.064, 20.116], [9.648, 1.973, 6.261], [4.716, 5.544, 7.522], [1.031, 0.245, 10.908], [10.43, 6.488, 8.978], [6.643, 5.344, 5.861], [5.637, 10.237, 8.784], [2.336, 6.854, 8.178], [2.965, 3.714, 7.404], [6.07, 1.26, 8.415], [1.384, 1.509, 16.221], [3.822, 6.767, 14.044], [10.417, 3.417, 6.471], [4.815, 8.59, 6.465], [9.063, 9.582, 12.126], [9.85, 0.458, 8.504], [9.327, 9.539, 10.543], [8.77, 0.584, 12.92], [2.815, 2.709, 12.583], [1.896, 7.326, 10.73], [3.967, 4.629, 5.198], [7.546, 1.38, 7.768], [0.984, 8.976, 9.07], [7.738, 1.969, 13.124], [3.644, 0.997, 6.68], [3.87, 9.921, 6.25], [9.304, 4.615, 6.241], [2.215, 4.907, 11.247], [1.226, 3.705, 5.489], [9.022, 5.86, 9.497], [9.615, 4.132, 11.854], [8.76, 9.914, 6.422], [3.258, 1.998, 5.433], [0.083, 10.137, 9.7], [1.656, 9.496, 16.29], [5.827, 2.022, 9.841], [8.427, 3.144, 12.332], [8.005, 8.464, 12.586], [2.073, 2.758, 8.356], [10.06, 8.881, 18.265], [2.835, 8.754, 21.899], [8.472, 6.408, 14.161], [8.354, 7.879, 20.018], [1.083, 7.64, 22.185], [0.815, 6.474, 17.566], [1.048, 9.845, 20.472], [6.325, 10.341, 14.44], [1.011, 0.752, 13.528], [4.57, 7.69, 20.079], [4.611, 2.383, 20.061], [3.541, 1.142, 14.708], [2.941, 9.881, 19.937], [9.604, 3.094, 19.094], [6.842, 9.121, 17.333], [9.833, 10.226, 23.288], [8.082, 3.824, 23.714], [4.581, 3.824, 23.721], [3.742, 2.564, 17.307], [8.085, 1.018, 23.663], [1.085, 9.078, 23.712], [8.967, 5.16, 18.667], [3.086, 4.73, 18.595], [6.511, 1.432, 17.485], [9.832, 8.754, 21.898], [8.082, 9.076, 23.714], [4.582, 6.267, 23.664], [2.834, 4.974, 23.29], [9.83, 0.977, 21.703], [2.835, 10.223, 23.29], [1.08, 6.268, 23.657], [9.947, 1.011, 18.855], [1.079, 1.02, 23.66], [10.025, 6.894, 19.042], [6.309, 1.317, 19.445], [7.609, 10.28, 19.732], [6.333, 10.224, 23.29], [2.835, 3.504, 21.899], [8.081, 2.388, 22.188], [7.824, 2.146, 14.736], [6.329, 3.505, 21.9], [2.835, 0.977, 21.708], [4.583, 9.075, 23.717], [9.62, 9.897, 20.021], [6.328, 6.228, 21.708], [5.025, 10.192, 19.432], [6.33, 8.756, 21.898], [5.945, 4.317, 17.027], [9.832, 6.226, 21.704], [8.082, 7.639, 22.188], [6.331, 4.973, 23.292], [7.166, 0.189, 16.148], [2.638, 8.601, 18.554], [1.989, 2.527, 14.409], [8.548, 4.88, 15.491], [3.994, 4.65, 16.648], [1.086, 3.826, 23.714], [2.834, 6.227, 21.706], [4.586, 1.018, 23.666], [9.3, 2.878, 17.19], [8.084, 6.265, 23.658], [7.424, 5.477, 17.207], [2.91, 2.815, 19.139], [9.834, 3.502, 21.898], [4.583, 7.637, 22.189], [1.084, 2.388, 22.186], [9.834, 4.974, 23.287], [9.296, 0.166, 15.75], [6.438, 8.568, 19.341], [3.858, 6.711, 17.228], [4.582, 2.387, 22.19], [6.331, 0.979, 21.706], [6.309, 1.816, 12.47], [7.954, 2.526, 20.019], [3.292, 0.602, 16.691], [-0.009, 9.166, 12.758], [7.124, 6.895, 15.694], [2.968, 6.749, 19.165], [1.0, 2.974, 19.887], [-0.154, 2.688, 14.523], [2.677, 9.425, 12.823], [9.862, 7.517, 15.05], [2.595, 4.082, 15.359], [9.977, 0.958, 14.302], [2.302, 6.901, 14.562], [4.642, 8.174, 14.29], [4.443, 10.158, 13.61], [1.095, 7.588, 15.934], [4.596, 9.696, 16.357], [6.38, 6.867, 18.188], [5.379, 7.784, 16.315], [0.258, 0.195, 17.207], [2.391, 0.819, 18.6], [4.679, 5.818, 15.032], [9.049, 3.24, 15.538]]}, "run_times": ["melt and quench of 2 cells with the learned potential PET-MAD, 64 runs (167 atoms): 2,811 to 7,148 s each on 4 vCPUs (AMD EPYC, Intel Xeon).", "r²SCAN relaxation, 128 runs (167 atoms): 130 to 963 s each on 16 vCPUs (AMD EPYC, Intel Xeon).", "HSE06 single point, 4 runs (167 atoms): 444 to 1,041 s each on 16 vCPUs (AMD EPYC, Intel Xeon)."]}